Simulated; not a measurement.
{"material": "amorphous SiO₂/largely crystalline HfO₂ with an oxide layer of 75% Sc and 25% Nb", "family": "dipole layers between amorphous silica and largely crystalline hafnia", "design": {"dopant": "Sc", "codopant": "Nb", "share": 25}, "added_cations_1e14_per_cm2": {"Nb": 1.81, "Sc": 5.44}, "method": "Learned potentials made this structure. NEP89 quenched the two films, and PET-MAD relaxed them, and then, with every mass set to 25 u, melted the middle of the stack at 5000 K, held it at 3200 K for 4.5 ps, cooled it to 1400 K in 9 ps and then to 100 K, and relaxed it. r²SCAN at 500 eV (PAW, Γ point, dipole correction) then relaxed it for up to 12 steps, towards 0.12 eV/Å. Atoms tagged 0 stayed where the potentials put them, and those tagged 2 moved as one body. The undoped stacks' and crystalline oxides' values were calculated beforehand in the DFT code, with the same PAW files. A threshold shift is the vacuum step of a blank, which is the same stack with a layer of HfO₂, less this stack's.", "check_against_measurements": "This method missed its check: for six elements, differences between mean shifts were 0.32 V off, where 0.25 was allowed and predicting no change gives 0.44. That supports a large change's direction, and not its size. The other quantities are unchecked. No measured shift was compared for Nb. Measured with Sc alone, in other stacks: −0.05 V for a whole film of its oxide, with fixed charge taken out (Adachi et al., ECS Transactions 11(4), 157, 2007).", "limits": "There is no silicon channel, gate metal or fixed charge, and the layer was put at the interface by hand. The potentials have no explicit long-range electrostatics. PET-MAD's energies favour large dipoles more than r²SCAN's do, so it probably exaggerates differences between layers. The slab's free faces can set its gap. The melt's height is fixed by an assumed volume for each oxide, which the added thickness mostly repeats.", "note": "This is one small glass. Its step scatters from glass to glass by 0.6 to 1.2 V, depending on the layer, so only the mean of many is a prediction. A state's shares are as the DFT code divides it among the atoms, and another division would give other shares.", "zero_of_the_shifts": "The blank only adds HfO₂ to HfO₂, which should shift nothing, yet its vacuum step lies 0.26 ± 0.05 V from that of the stack with no layer, for an unknown cause. So the zero of these shifts is unsure by about that much, and those from the blank were mostly more negative than the measured ones. This layer's mean shift is negative from the blank and positive from the stack with no layer, so the calculation doesn't show which way it moves a threshold.", "threshold_shift_of_all_cells_V": {"mean": -0.209, "standard_error": 0.058, "cells": 128, "mean_from_the_stack_with_no_layer": 0.055}, "r2SCAN": {"vacuum_step_hafnia_less_silica_eV": -1.666, "slab_gap_eV": 3.125, "highest_filled_state_shares": {"O": 0.93, "Si": 0.0, "Hf": 0.05, "Sc": 0.01, "Nb": 0.0}, "lowest_empty_state_shares": {"O": 0.31, "Si": 0.0, "Hf": 0.04, "Sc": 0.05, "Nb": 0.6}, "threshold_shift_V": -0.258, "largest_force_left_eV_per_angstrom": 0.081, "dopants": {"Nb": {"effective_coordination_number": 5.44, "oxygen_bond_angstrom": 1.975, "share_of_its_oxygens_on_Si": 0.08, "share_of_its_oxygens_on_Hf": 0.75}, "Sc": {"effective_coordination_number": 4.43, "oxygen_bond_angstrom": 2.047, "share_of_its_oxygens_on_Si": 0.35, "share_of_its_oxygens_on_Hf": 0.69}}, "Si_O_Si_bridges": 43, "oxygens_on_one_Si": 10, "O_O_bonds": 0}, "structure_from_the_learned_potentials": {"cell_angstrom": [10.5, 10.5, 29.0], "elements": "O O O O O Si O Si O O O O Si O Si O Si O Si O O O O Si O Si Si Si O Si O O O Si O Si Si O Si Si O O Si O O Si O Si O O O O O O O Si Si O O O O Si O O O O O O Si O O Si O O O O Hf O Hf Hf Hf Hf O O O O O O O Hf O O O O O O Hf O Hf Hf O O O O O O Hf O O O O Hf O Hf O O O Hf O Hf O O O O Hf O O O O O Hf Hf Hf O O Hf Hf O O Hf O Hf Hf Hf O O O O O Sc O O Sc O Sc Nb Sc Nb O Sc Sc O O O O O", "tags": "1110100010101001100111111110100100011111110100100011001110100000010000101121112222212122212111212212111121221121212122222211221222121111121121121111111111111111111111", "positions_angstrom": [[4.106, 1.884, 10.121], [2.543, 7.749, 9.953], [6.078, 6.575, 12.167], [7.817, 4.798, 8.016], [9.633, 5.181, 10.011], [1.522, 1.25, 6.266], [5.402, 3.393, 7.76], [4.64, 0.647, 6.397], [4.422, 8.531, 14.016], [2.52, 8.545, 5.446], [4.012, 4.435, 9.852], [1.077, 5.396, 6.746], [4.478, 0.476, 9.486], [9.558, 6.74, 7.978], [8.636, 4.002, 6.86], [9.552, 1.01, 9.439], [2.09, 7.507, 11.495], [3.071, 0.876, 6.152], [10.462, 2.067, 8.619], [3.054, 6.518, 12.296], [0.571, 6.979, 11.409], [7.491, 6.609, 9.804], [10.406, 8.994, 14.153], [10.035, 5.761, 11.476], [1.339, 0.579, 13.391], [0.588, 9.729, 12.904], [5.917, 9.158, 14.354], [1.106, 8.886, 6.163], [4.397, 4.367, 14.316], [4.436, 5.568, 5.764], [0.708, 10.421, 5.703], [0.702, 3.018, 9.724], [4.964, 9.688, 5.763], [10.241, 6.297, 6.558], [1.336, 2.779, 5.66], [6.771, 10.048, 11.529], [4.944, 2.956, 13.669], [7.838, 0.75, 11.362], [3.821, 3.222, 10.94], [9.425, 0.809, 11.059], [2.365, 3.106, 11.655], [8.684, 6.342, 12.143], [2.011, 4.146, 6.292], [10.121, 9.957, 11.615], [1.316, 8.785, 7.79], [4.153, 4.334, 8.244], [0.257, 4.478, 12.138], [5.995, 3.208, 6.235], [0.04, 7.7, 5.78], [4.352, 5.691, 7.385], [7.502, 8.638, 11.335], [9.208, 7.591, 16.454], [7.597, 3.036, 6.129], [9.241, 5.176, 5.891], [3.079, 10.171, 9.392], [0.762, 3.144, 11.338], [7.4, 7.02, 11.385], [9.753, 3.099, 7.601], [6.252, 10.086, 13.076], [5.626, 4.54, 5.37], [3.855, 8.33, 7.684], [4.02, 8.399, 6.055], [4.667, 7.1, 5.319], [5.421, 1.825, 5.631], [1.115, 1.322, 7.811], [5.543, 10.242, 10.478], [2.792, 3.655, 7.646], [5.012, 0.698, 7.981], [2.661, 8.774, 8.707], [3.067, 4.83, 5.25], [4.097, 1.64, 13.971], [8.626, 5.834, 8.946], [5.698, 0.319, 20.111], [6.029, 4.483, 16.577], [2.214, 2.044, 23.748], [3.947, 0.421, 18.181], [3.963, 9.455, 19.64], [8.025, 5.469, 17.886], [7.464, 8.441, 23.321], [2.212, 5.855, 22.226], [0.464, 8.442, 23.324], [0.464, 3.191, 23.323], [7.464, 6.968, 21.933], [9.415, 0.42, 19.892], [0.463, 9.693, 21.739], [7.268, 7.885, 17.872], [0.464, 1.72, 21.934], [5.715, 7.296, 23.747], [0.464, 4.443, 21.741], [3.867, 4.667, 16.352], [9.212, 9.735, 23.695], [7.035, 8.071, 14.864], [3.802, 5.532, 18.199], [3.704, 8.239, 17.945], [9.213, 2.044, 23.747], [9.069, 3.085, 19.51], [3.964, 8.441, 23.324], [7.463, 1.719, 21.933], [6.944, 6.396, 16.253], [5.713, 5.855, 22.225], [3.976, 2.969, 17.807], [2.26, 3.098, 19.801], [5.76, 5.478, 20.128], [5.531, 8.276, 19.921], [2.213, 7.295, 23.75], [9.145, 8.32, 19.623], [5.713, 0.606, 22.223], [9.214, 7.294, 23.749], [0.362, 5.509, 18.015], [2.206, 8.327, 19.936], [3.962, 4.441, 21.742], [0.533, 9.54, 19.603], [7.463, 9.692, 21.738], [2.206, 6.838, 18.496], [3.962, 9.691, 21.74], [2.059, 5.597, 20.096], [2.211, 9.736, 23.698], [2.213, 0.606, 22.224], [0.464, 6.969, 21.934], [9.214, 0.606, 22.222], [5.713, 2.045, 23.748], [5.713, 4.487, 23.7], [5.736, 9.975, 15.748], [0.498, 2.786, 17.954], [7.463, 3.191, 23.324], [3.964, 1.719, 21.934], [9.259, 5.628, 20.088], [3.963, 6.968, 21.937], [7.461, 4.442, 21.74], [2.21, 4.486, 23.7], [9.256, 1.415, 18.089], [9.214, 5.856, 22.225], [7.168, 9.225, 19.706], [2.177, 0.4, 20.084], [7.312, 0.059, 18.19], [2.323, 1.649, 18.41], [4.144, 4.193, 19.637], [9.213, 4.484, 23.697], [2.327, 9.57, 15.563], [3.614, 8.114, 16.014], [5.714, 9.737, 23.697], [0.391, 4.16, 19.651], [7.45, 4.385, 19.62], [3.964, 3.191, 23.325], [0.768, 0.263, 17.952], [10.176, 2.03, 11.817], [6.479, 2.748, 14.291], [0.563, 8.097, 18.016], [5.88, 3.041, 19.617], [3.076, 10.484, 13.872], [7.424, 2.395, 17.399], [9.241, 0.036, 16.465], [4.626, 6.278, 13.358], [8.026, 5.181, 15.136], [0.374, 4.119, 16.376], [7.509, 3.44, 15.723], [5.711, 1.491, 18.366], [9.274, 6.989, 18.247], [4.972, 6.546, 15.615], [0.264, 9.259, 16.069], [7.614, 9.416, 16.513], [4.964, 3.361, 12.084], [2.154, 3.771, 15.941], [1.972, 8.921, 12.36], [9.341, 2.964, 15.804], [2.428, 6.573, 16.292]]}, "structure_after_r2SCAN": {"cell_angstrom": [10.5, 10.5, 29.0], "elements": "O O O O O Si O Si O O O O Si O Si O Si O Si O O O O Si O Si Si Si O Si O O O Si O Si Si O Si Si O O Si O O Si O Si O O O O O O O Si Si O O O O Si O O O O O O Si O O Si O O O O Hf O Hf Hf Hf Hf O O O O O O O Hf O O O O O O Hf O Hf Hf O O O O O O Hf O O O O Hf O Hf O O O Hf O Hf O O O O Hf O O O O O Hf Hf Hf O O Hf Hf O O Hf O Hf Hf Hf O O O O O Sc O O Sc O Sc Nb Sc Nb O Sc Sc O O O O O", "tags": "1110100010101001100111111110100100011111110100100011001110100000010000101121112222212122212111212212111121221121212122222211221222121111121121121111111111111111111111", "positions_angstrom": [[4.061, 1.88, 10.113], [2.533, 7.744, 9.942], [6.048, 6.578, 12.108], [7.817, 4.798, 8.016], [9.616, 5.164, 10.012], [1.522, 1.25, 6.266], [5.402, 3.393, 7.76], [4.64, 0.647, 6.397], [4.346, 8.6, 13.9], [2.52, 8.545, 5.446], [3.984, 4.442, 9.845], [1.077, 5.396, 6.746], [4.455, 0.483, 9.47], [9.558, 6.74, 7.978], [8.636, 4.002, 6.86], [9.505, 1.037, 9.402], [2.047, 7.523, 11.472], [3.071, 0.876, 6.152], [10.462, 2.067, 8.619], [2.996, 6.541, 12.294], [0.531, 6.988, 11.39], [7.508, 6.645, 9.788], [10.321, 9.042, 14.059], [10.008, 5.762, 11.469], [1.264, 0.62, 13.297], [0.529, 9.757, 12.82], [5.823, 9.231, 14.275], [1.106, 8.886, 6.163], [4.362, 4.408, 14.254], [4.436, 5.568, 5.764], [0.708, 10.421, 5.703], [0.705, 3.012, 9.723], [4.964, 9.688, 5.763], [10.241, 6.297, 6.558], [1.336, 2.779, 5.66], [6.738, 10.073, 11.499], [4.901, 2.991, 13.62], [7.802, 0.771, 11.329], [3.784, 3.225, 10.919], [9.382, 0.837, 11.013], [2.339, 3.115, 11.656], [8.656, 6.344, 12.131], [2.011, 4.146, 6.292], [10.094, 9.976, 11.512], [1.316, 8.785, 7.79], [4.153, 4.334, 8.244], [0.234, 4.487, 12.141], [5.995, 3.208, 6.235], [0.04, 7.7, 5.78], [4.352, 5.691, 7.385], [7.468, 8.658, 11.353], [9.126, 7.759, 16.338], [7.597, 3.036, 6.129], [9.241, 5.176, 5.891], [3.06, 10.174, 9.388], [0.734, 3.152, 11.337], [7.387, 7.038, 11.367], [9.753, 3.099, 7.601], [6.192, 10.178, 13.029], [5.626, 4.54, 5.37], [3.855, 8.33, 7.684], [4.02, 8.399, 6.055], [4.667, 7.1, 5.319], [5.421, 1.825, 5.631], [1.115, 1.322, 7.811], [5.521, 10.244, 10.445], [2.792, 3.655, 7.646], [5.012, 0.698, 7.981], [2.661, 8.774, 8.707], [3.067, 4.83, 5.25], [4.036, 1.694, 13.937], [8.626, 5.834, 8.946], [5.623, 0.486, 19.974], [5.986, 4.59, 16.502], [2.136, 2.23, 23.613], [3.87, 0.586, 18.045], [3.886, 9.622, 19.506], [8.008, 5.589, 17.74], [7.386, 8.628, 23.186], [2.134, 6.042, 22.091], [0.386, 8.629, 23.189], [0.386, 3.378, 23.188], [7.386, 7.155, 21.798], [9.348, 0.59, 19.754], [0.385, 9.88, 21.604], [7.205, 7.994, 17.783], [0.386, 1.906, 21.798], [5.637, 7.483, 23.612], [0.386, 4.629, 21.606], [3.808, 4.758, 16.27], [9.134, 9.922, 23.559], [6.952, 8.151, 14.765], [3.722, 5.675, 18.094], [3.623, 8.392, 17.827], [9.135, 2.23, 23.612], [8.991, 3.259, 19.393], [3.886, 8.628, 23.189], [7.385, 1.905, 21.798], [6.871, 6.502, 16.155], [5.635, 6.041, 22.09], [3.933, 3.118, 17.683], [2.197, 3.275, 19.656], [5.694, 5.643, 19.985], [5.448, 8.443, 19.802], [2.135, 7.481, 23.614], [9.076, 8.49, 19.507], [5.634, 0.792, 22.088], [9.135, 7.481, 23.614], [0.298, 5.672, 17.89], [2.131, 8.5, 19.819], [3.883, 4.628, 21.607], [0.467, 9.715, 19.472], [7.385, 9.879, 21.602], [2.132, 6.996, 18.384], [3.884, 9.878, 21.605], [1.961, 5.774, 19.976], [2.133, 9.923, 23.562], [2.135, 0.793, 22.089], [0.386, 7.156, 21.799], [9.136, 0.793, 22.087], [5.635, 2.232, 23.613], [5.635, 4.673, 23.564], [5.614, 10.011, 15.684], [0.409, 2.95, 17.847], [7.385, 3.377, 23.189], [3.886, 1.906, 21.799], [9.182, 5.815, 19.957], [3.885, 7.154, 21.802], [7.383, 4.628, 21.605], [2.132, 4.672, 23.565], [9.195, 1.572, 17.955], [9.136, 6.042, 22.089], [7.093, 9.375, 19.585], [2.097, 0.587, 19.947], [7.235, 0.182, 18.056], [2.249, 1.823, 18.266], [4.096, 4.343, 19.518], [9.135, 4.671, 23.562], [2.248, 9.645, 15.447], [3.541, 8.207, 15.907], [5.636, 9.923, 23.562], [0.315, 4.327, 19.524], [7.385, 4.55, 19.484], [3.886, 3.377, 23.19], [0.713, 0.419, 17.808], [10.112, 2.06, 11.786], [6.434, 2.78, 14.219], [0.486, 8.254, 17.906], [5.828, 3.201, 19.461], [3.006, 10.539, 13.764], [7.388, 2.516, 17.259], [9.167, 0.165, 16.348], [4.599, 6.32, 13.306], [7.915, 5.319, 14.992], [0.323, 4.29, 16.257], [7.463, 3.568, 15.598], [5.646, 1.628, 18.223], [9.209, 7.157, 18.131], [4.887, 6.625, 15.519], [0.202, 9.388, 15.96], [7.551, 9.527, 16.4], [4.945, 3.366, 12.038], [2.098, 3.868, 15.858], [1.919, 8.952, 12.305], [9.299, 3.138, 15.671], [2.335, 6.694, 16.194]]}, "run_times": ["melt and quench of 2 cells with the learned potential PET-MAD, 64 runs (166 atoms): 2,977 to 4,756 s each on 4 vCPUs (AMD EPYC, Intel Xeon).", "r²SCAN relaxation, 128 runs (166 atoms): 106 to 1,069 s each on 16 vCPUs (AMD EPYC, Intel Xeon).", "HSE06 single point, 4 runs (166 atoms): 467 to 502 s each on 16 vCPUs (AMD EPYC)."]}